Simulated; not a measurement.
{"formula": "PrNpO2I2", "space_group": "P4mm", "property": "Mössbauer parameters", "of": {"nucleus": "237Np"}, "method": {"name": "r²SCAN+rVV10", "program": "our DFT code", "known_error": "In our tests its isomer shifts missed 6 measured ones by 6 mm/s on average, of a range of 92."}, "notes": ["The parameters are for atoms at rest. They are calculated with harder PAW data than usual. Velocities are for the γ ray of 59.54 keV. The coupling is eQVzz, for the ground level's tabulated quadrupole moment Q of +3886 mb (Stone, IAEA, INDC(NDS)-0833, 2021).", "Spin–orbit coupling is left out, which can move the gradients at and beside Np and I. In our tests it moved some heavy elements' by next to nothing, and Bi's in Bi₂Se₃ by over half.", "The gradients are those of the magnetic state, whose order, uneven filling of the orbitals or slight distortion can give a site a gradient or an asymmetry that the structure's symmetry forbids.", "The remaining notes are on the crystal's structure and ground state.", "Pr is calculated as trivalent, with its 4f electrons held in the core, so their moment and levels are left out. Its PAW file is pslibrary's, regenerated with an added f projector that was set by agreement with VASP.", "Pr's filled 4f level can really lie above the anions' bands, and narrow the gap greatly.", "A partly filled 5f shell has several states in r²SCAN, and a calculation can end in one that is up to 0.1 eV per atom above the lowest, with another gap and another ranking of the magnetic orders.", "The ground state's moments on neptunium are the spins alone, without the orbital moments that spin–orbit coupling brings. The real moments on neptunium, and their order, may be quite different, or they may vanish.", "r²SCAN puts the filled 5f levels of neptunium too high and the empty ones too low, so the real gap may be much wider than r²SCAN's, as it was by 1.5 to 2 eV in our tests of three dioxides.", "r²SCAN+rVV10 can choose the wrong magnetic order, or give one to a crystal that really has none."], "values": {"sites": {"Np": {"isomer_shift_mm_per_s": 24, "quadrupole_coupling_mm_per_s": null}}}, "structure": {"cell": {"a": 4.07, "c": 9.168}, "sites": [["Pr", "1a", 0, 0, 0], ["Np", "1b", 0.5, 0.5, 0.2616], ["O", "2c", 0.5, 0, 0.1313], ["I", "1a", 0, 0, 0.4579], ["I", "1b", 0.5, 0.5, 0.7957]], "relaxed_in": "r²SCAN+rVV10", "starting_structure": "a calculated one from the Open Quantum Materials Database"}, "ground_state": {"method": "r²SCAN+rVV10", "program": "our DFT code", "energy_above_hull_meV_per_atom": 28, "magnetic_order_without_4f_moments": "antiferromagnetic"}, "notes_on_the_results": {"notes": ["At Np the calculation gives a quadrupole coupling eQVzz of +48.99 mm/s, from Vzz = +25.0 along c and η = 0.09, with Vzz in 10²¹ V/m².", "No quadrupole coupling is given as a value, since the f shell may be partly filled, and this calculation can't be relied on for which of its orbitals are filled.", "No hyperfine field is given, since at Np it usually comes mostly from the 5f electrons' orbital moment, which needs spin–orbit coupling.", "The isomer shift is against NpAl₂, from the density at the nucleus by a straight line that is fitted to the measured shifts of 6 sites. So few sites, of which only one is in a metal, make the known error itself unsure. The one of Np(VI) was missed by 16 mm/s when it was left out of the fit. We haven't compared this nucleus's calculated couplings with measured ones. Any hyperfine field from the 4f moments of Pr is left out."]}, "run_times": {"this_property": ["Our DFT code, r²SCAN+rVV10 single point with electric field gradients (12 atoms, 147 k-points, spin-polarised, 800 eV cutoff): 40 s on 16 vCPUs (AMD EPYC)."]}}